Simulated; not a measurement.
{"formula": "Ba6Sb2PSe", "space_group": "P2_1/c", "property": "Bader charges", "method": {"name": "r²SCAN+rVV10, with Bader's analysis of the density", "program": "our DFT code", "known_error": "In our tests on over 100 crystals, our DFT code's and VASP's mean charges of an element differed by 0.01 e in the median, and by about 0.3 e at most, in perchlorates, where our DFT code's match a calculation with all the electrons."}, "notes": ["Sites are numbered by element in the order of the structure's list, and are given only where an element's atoms differ by 0.05 e or more.", "A Bader charge is not an oxidation state: in a salt it's usually smaller, and in an alloy it also counts how the atoms share the space.", "Our own script averages the atoms' charges, and gives any maximum of the density on a bond between two like atoms of a non-metal or metalloid to those atoms.", "Electrons between the atoms, as in an electride, count as an atom's unless the density has a maximum there.", "The values leave out spin–orbit coupling."], "caution": "The crystal's structure or ground state is in some doubt; see the notes after the results.", "values": {"mean_charges_e": {"Ba": 1.23, "Sb": -1.98, "P": -1.94, "Se": -1.51}, "charges_of_unlike_sites_e": {"Ba1": 1.2, "Ba2": 1.26, "Ba3": 1.25}, "mean_basin_volumes_Å3": {"Ba": 34.5, "Sb": 65.3, "P": 42.5, "Se": 42.8}}, "structure": {"cell": {"a": 7.95, "b": 9.089, "c": 14.112, "beta": 123.97}, "sites": [["Ba", "4e", 0.111, 0.0512, 0.246], ["Ba", "4e", 0.2369, 0.6951, 0.0652], ["Ba", "4e", 0.3863, 0.183, 0.0665], ["Sb", "4e", 0.2938, 0.0981, 0.7483], ["P", "2a", 0, 0, 0], ["Se", "2d", 0.5, 0, 0.5]], "relaxed_in": "r²SCAN+rVV10", "starting_structure": "a calculated one from the Alexandria database"}, "ground_state": {"method": "r²SCAN+rVV10", "program": "our DFT code", "energy_above_hull_meV_per_atom": 75, "magnetic_order": "ferromagnetic", "kind_of_order_is_decided_in_this_method": false}, "notes_on_the_results": {"notes": ["The remaining notes are on the crystal's structure and ground state.", "DFT often gives a metal weak moments that the real one lacks, so this one's may not be real."]}, "run_times": {"this_property": ["Our DFT code, r²SCAN+rVV10 single point with Bader charges (20 atoms, 120 k-points, spin-polarised): 93 s on 16 vCPUs (AMD EPYC)."]}}